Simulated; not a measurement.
{"formula": "NbPd7Pt4", "space_group": "P-1", "property": "Bader charges", "method": {"name": "r²SCAN, with Bader's analysis of the density", "program": "our DFT code", "known_error": "In our tests on over 100 crystals, our DFT code's and VASP's mean charges of an element differed by 0.01 e in the median, and by about 0.3 e at most, in perchlorates, where our DFT code's match a calculation with all the electrons."}, "notes": ["Sites are numbered by element in the order of the structure's list, and are given only where an element's atoms differ by 0.05 e or more.", "A Bader charge is not an oxidation state: in a salt it's usually smaller, and in an alloy it also counts how the atoms share the space.", "Our own script averages the atoms' charges, and gives any maximum of the density on a bond between two like atoms of a non-metal or metalloid to those atoms.", "Electrons between the atoms, as in an electride, count as an atom's unless the density has a maximum there.", "The values leave out spin–orbit coupling."], "values": {"mean_charges_e": {"Nb": 1.66, "Pd": -0.07, "Pt": -0.3}, "charges_of_unlike_sites_e": {"Pd1": -0.18, "Pd2": -0.05, "Pd3": 0.06, "Pd4": -0.15}, "mean_basin_volumes_Å3": {"Nb": 12.0, "Pd": 14.7, "Pt": 16.7}}, "structure": {"cell": {"a": 4.793, "b": 5.567, "c": 7.368, "alpha": 67.83, "beta": 89.93, "gamma": 89.94}, "sites": [["Nb", "1a", 0, 0, 0], ["Pd", "1c", 0, 0.5, 0], ["Pd", "2i", 0.1672, 0.5859, 0.329], ["Pd", "2i", 0.3351, 0.6675, 0.6659], ["Pd", "2i", 0.4991, 0.2492, 0.9996], ["Pt", "2i", 0.164, 0.0825, 0.3279], ["Pt", "2i", 0.3291, 0.161, 0.6749]], "relaxed_in": "r²SCAN", "starting_structure": "a calculated one from the Alexandria database"}, "ground_state": {"method": "r²SCAN", "program": "our DFT code", "energy_above_hull_meV_per_atom": 38, "magnetic_order": "none"}, "run_times": {"this_property": ["Our DFT code, r²SCAN single point with Bader charges (12 atoms, 576 k-points): 39 s on 16 vCPUs (AMD EPYC)."]}}